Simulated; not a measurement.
{"material": "amorphous SiO₂/largely crystalline HfO₂ with an oxide layer of 75% Ta and 25% Pr", "family": "dipole layers between amorphous silica and largely crystalline hafnia", "design": {"dopant": "Pr", "codopant": "Ta", "share": 75}, "added_cations_1e14_per_cm2": {"Pr": 1.81, "Ta": 5.44}, "method": "Learned potentials made this structure. NEP89 quenched the two films, and PET-MAD relaxed them, and then, with every mass set to 25 u, melted the middle of the stack at 5000 K, held it at 3200 K for 4.5 ps, cooled it to 1400 K in 9 ps and then to 100 K, and relaxed it. r²SCAN in our DFT code at 500 eV (PAW, Γ point, dipole correction) then relaxed it for up to 12 steps, towards 0.12 eV/Å. Atoms tagged 0 stayed where the potentials put them, and those tagged 2 moved as one body. The undoped stacks' and crystalline oxides' values were calculated beforehand in our DFT code, with the same PAW files. A threshold shift is the vacuum step of a blank, which is the same stack with a layer of HfO₂, less this stack's. The learned potential is poor for open 4f shells, so it melted La in place of Pr, and only the DFT relaxation tells the two apart. There Pr is trivalent, with its 4f electrons held in the core, so their levels are left out of the gap.", "check_against_measurements": "This method missed its check: for six elements, differences between mean shifts were 0.32 V off, where 0.25 was allowed and predicting no change gives 0.44. That supports a large change's direction, and not its size. The other quantities are unchecked. No measured shift was compared for Pr.", "limits": "There is no silicon channel, gate metal or fixed charge, and the layer was put at the interface by hand. The potentials have no explicit long-range electrostatics. PET-MAD's energies favour large dipoles more than r²SCAN's do, so it probably exaggerates differences between layers. The slab's free faces can set its gap. The melt's height is fixed by an assumed volume for each oxide, which the added thickness mostly repeats.", "note": "This is one small glass. Its step scatters from glass to glass by 0.6 to 1.2 V, depending on the layer, so only the mean of many is a prediction. A state's shares are as our DFT code divides it among the atoms, and another division would give other shares.", "caution": "Some of these results are doubtful; see the notes after them.", "zero_of_the_shifts": "The blank only adds HfO₂ to HfO₂, which should shift nothing, yet its vacuum step lies 0.26 ± 0.05 V from that of the stack with no layer, for an unknown cause. So the zero of these shifts is unsure by about that much, and those from the blank were mostly more negative than the measured ones. This layer's mean shift is negative from the blank and positive from the stack with no layer, so the calculation doesn't show which way it moves a threshold.", "threshold_shift_of_all_cells_V": {"mean": -0.26, "standard_error": 0.074, "cells": 127, "mean_from_the_stack_with_no_layer": 0.009}, "r2SCAN": {"vacuum_step_hafnia_less_silica_eV": -0.731, "slab_gap_eV": 3.563, "highest_filled_state_shares": {"O": 0.95, "Si": 0.0, "Hf": 0.05, "Pr": 0.0, "Ta": 0.0}, "lowest_empty_state_shares": {"O": 0.37, "Si": 0.01, "Hf": 0.03, "Pr": 0.0, "Ta": 0.58}, "threshold_shift_V": -0.559, "largest_force_left_eV_per_angstrom": 0.113, "dopants": {"Pr": {"effective_coordination_number": 6.51, "oxygen_bond_angstrom": 2.465, "share_of_its_oxygens_on_Si": 0.27, "share_of_its_oxygens_on_Hf": 0.45}, "Ta": {"effective_coordination_number": 4.85, "oxygen_bond_angstrom": 1.929, "share_of_its_oxygens_on_Si": 0.23, "share_of_its_oxygens_on_Hf": 0.46}}, "Si_O_Si_bridges": 44, "oxygens_on_one_Si": 8, "O_O_bonds": 0}, "structure_from_the_learned_potentials": {"cell_angstrom": [10.5, 10.5, 30.0], "elements": "O Si O Si O O O Si Si Si Si O O O O O O O Si O O O O O O O O Si Si O O O Si Si Si Si O O O O O Si O Si Si O O Si O O O Si Si Si O O Si O O O O O O O O O O Si Si O O Si O O O Hf Hf O O O O Hf Hf O O Hf O O O Hf Hf O Hf O O O O O O Hf Hf Hf O Hf Hf O O O O O O O O O Hf Hf Hf O O O O Hf Hf O O O Hf O O Hf O Hf Hf O Hf O O O O Hf O O O O O O Pr Ta O Ta O Pr O O O O O O O Ta O Ta O Ta O O O O O Ta", "tags": "00011100100010000111001100100010110000110000111000011111110011111011111012211122112222122111112111222211121111111112222122222211112121212212222211111111111111111111111111", "positions_angstrom": [[5.39, 8.342, 5.928], [2.246, 3.444, 6.012], [2.34, 6.485, 7.996], [3.604, 8.792, 11.095], [9.108, 5.2, 10.78], [8.653, 6.654, 14.299], [1.194, 2.421, 5.294], [0.856, 8.887, 6.51], [7.781, 4.452, 10.198], [4.861, 2.137, 6.626], [2.404, 6.354, 6.367], [0.125, 1.775, 7.619], [9.555, 9.808, 10.449], [1.341, 10.381, 6.073], [5.27, 7.155, 8.244], [6.27, 3.005, 6.638], [5.158, 4.375, 8.487], [3.199, 3.753, 9.953], [2.112, 0.986, 11.133], [4.195, 6.754, 15.134], [3.773, 2.955, 5.719], [7.704, 4.504, 8.522], [5.942, 0.546, 15.846], [0.666, 2.219, 14.567], [3.962, 6.274, 5.998], [1.108, 8.76, 8.108], [2.496, 8.119, 10.154], [6.443, 4.4, 7.491], [5.823, 9.786, 6.542], [7.312, 9.922, 5.953], [7.177, 0.411, 10.239], [1.628, 7.661, 5.772], [5.597, 5.197, 12.365], [6.789, 1.781, 11.024], [0.986, 2.712, 8.6], [5.941, 8.342, 9.099], [6.418, 5.698, 6.499], [5.719, 9.681, 8.17], [3.416, 10.458, 11.123], [9.484, 8.817, 12.784], [4.353, 1.982, 8.178], [0.433, 1.247, 6.116], [5.031, 0.62, 6.068], [8.786, 10.09, 6.506], [9.987, 10.115, 11.958], [5.074, 8.51, 10.468], [3.467, 8.159, 12.589], [1.553, 7.498, 9.01], [9.752, 8.802, 6.243], [9.444, 0.815, 5.654], [1.853, 4.984, 5.677], [2.784, 3.875, 11.509], [0.172, 5.093, 10.357], [4.554, 7.684, 13.768], [1.059, 0.016, 11.899], [2.604, 2.301, 12.031], [9.063, 8.268, 14.259], [5.376, 2.421, 10.468], [0.121, 3.906, 9.247], [8.699, 10.322, 8.121], [7.512, 8.377, 9.482], [6.465, 5.103, 10.971], [6.425, 4.45, 13.554], [0.47, 6.569, 9.761], [1.544, 1.635, 9.753], [2.088, 3.343, 7.611], [1.334, 4.665, 11.476], [8.213, 9.87, 9.571], [4.53, 3.128, 9.289], [7.901, 2.893, 10.612], [6.59, 1.53, 12.579], [5.295, 6.881, 6.642], [8.456, 6.247, 19.358], [7.734, 0.656, 24.702], [7.406, 9.406, 22.888], [4.646, 5.939, 20.518], [7.218, 0.575, 19.474], [0.823, 4.149, 21.03], [10.175, 0.661, 24.651], [4.877, 9.413, 22.692], [2.789, 0.122, 15.123], [2.455, 4.519, 18.266], [1.043, 4.156, 23.177], [2.483, 4.155, 24.703], [4.924, 7.661, 24.65], [8.88, 5.906, 24.277], [6.394, 2.509, 19.152], [7.734, 4.156, 24.706], [2.156, 2.406, 22.889], [10.075, 2.568, 20.566], [7.009, 7.68, 18.97], [3.181, 9.363, 18.987], [7.403, 4.318, 19.473], [1.319, 3.365, 16.903], [2.484, 0.655, 24.703], [0.538, 9.446, 18.966], [8.742, 4.185, 20.986], [8.842, 0.941, 20.583], [7.406, 2.408, 22.89], [3.628, 5.906, 24.278], [3.629, 9.405, 24.277], [6.293, 4.158, 23.178], [5.942, 5.614, 18.757], [10.124, 5.752, 20.53], [9.908, 9.598, 20.654], [2.156, 9.406, 22.889], [3.061, 1.23, 17.518], [5.672, 7.634, 17.352], [6.016, 0.783, 21.039], [0.957, 5.825, 18.938], [0.5, 0.583, 16.704], [10.414, 8.545, 15.099], [6.481, 9.804, 18.058], [8.919, 3.872, 13.291], [4.884, 2.48, 20.606], [1.042, 0.656, 23.178], [8.88, 2.407, 24.279], [10.175, 4.162, 24.647], [10.129, 2.413, 22.693], [3.102, 7.078, 20.699], [7.734, 7.656, 24.703], [1.044, 7.656, 23.175], [8.879, 9.406, 24.278], [2.484, 7.655, 24.701], [10.128, 9.416, 22.691], [10.127, 5.915, 22.692], [2.011, 7.704, 19.19], [8.101, 9.113, 19.963], [9.08, 3.439, 18.682], [2.092, 0.578, 19.225], [2.156, 5.905, 22.889], [9.919, 2.423, 17.194], [6.293, 7.656, 23.177], [3.318, 1.416, 20.396], [6.293, 0.656, 23.177], [3.648, 4.129, 19.848], [7.406, 5.906, 22.891], [10.175, 7.661, 24.648], [6.053, 7.426, 20.694], [3.629, 2.405, 24.279], [4.878, 2.412, 22.695], [4.924, 4.16, 24.65], [4.924, 0.658, 24.649], [4.877, 5.915, 22.693], [6.651, 5.323, 16.044], [8.401, 1.029, 17.756], [4.75, 0.875, 13.726], [7.559, 10.347, 16.384], [9.358, 0.995, 12.555], [2.314, 1.806, 15.811], [8.654, 1.173, 15.324], [4.138, 9.463, 16.793], [0.403, 7.679, 20.872], [0.623, 2.036, 18.923], [8.868, 8.858, 17.288], [8.924, 3.722, 15.782], [3.627, 2.588, 14.86], [5.042, 9.06, 14.391], [7.845, 9.131, 14.884], [0.177, 9.227, 16.859], [1.712, 8.202, 17.09], [7.928, 4.934, 14.656], [5.547, 6.736, 12.876], [9.44, 2.212, 13.982], [4.047, 4.61, 12.246], [3.391, 6.398, 18.142], [0.814, 0.617, 21.048], [6.007, 4.269, 21.071], [4.003, 4.322, 16.975], [4.949, 5.93, 16.752]]}, "structure_after_r2SCAN": {"cell_angstrom": [10.5, 10.5, 30.0], "elements": "O Si O Si O O O Si Si Si Si O O O O O O O Si O O O O O O O O Si Si O O O Si Si Si Si O O O O O Si O Si Si O O Si O O O Si Si Si O O Si O O O O O O O O O O Si Si O O Si O O O Hf Hf O O O O Hf Hf O O Hf O O O Hf Hf O Hf O O O O O O Hf Hf Hf O Hf Hf O O O O O O O O O Hf Hf Hf O O O O Hf Hf O O O Hf O O Hf O Hf Hf O Hf O O O O Hf O O O O O O Pr Ta O Ta O Pr O O O O O O O Ta O Ta O Ta O O O O O Ta", "tags": "00011100100010000111001100100010110000110000111000011111110011111011111012211122112222122111112111222211121111111112222122222211112121212212222211111111111111111111111111", "positions_angstrom": [[5.39, 8.342, 5.928], [2.246, 3.444, 6.012], [2.34, 6.485, 7.996], [3.591, 8.833, 11.06], [9.1, 5.251, 10.738], [8.588, 6.892, 14.219], [1.194, 2.421, 5.294], [0.856, 8.887, 6.51], [7.766, 4.501, 10.195], [4.861, 2.137, 6.626], [2.404, 6.354, 6.367], [0.125, 1.775, 7.619], [9.584, 9.84, 10.422], [1.341, 10.381, 6.073], [5.27, 7.155, 8.244], [6.27, 3.005, 6.638], [5.158, 4.375, 8.487], [3.198, 3.751, 9.941], [2.128, 1.015, 11.128], [4.163, 7.036, 15.069], [3.773, 2.955, 5.719], [7.704, 4.504, 8.522], [5.807, 0.838, 15.681], [0.593, 2.536, 14.404], [3.962, 6.274, 5.998], [1.108, 8.76, 8.108], [2.498, 8.172, 10.106], [6.443, 4.4, 7.491], [5.823, 9.786, 6.542], [7.312, 9.922, 5.953], [7.196, 0.436, 10.241], [1.628, 7.661, 5.772], [5.559, 5.329, 12.342], [6.825, 1.818, 11.016], [0.986, 2.712, 8.6], [5.941, 8.342, 9.099], [6.418, 5.698, 6.499], [5.719, 9.681, 8.17], [3.442, 10.505, 11.113], [9.377, 9.082, 12.81], [4.353, 1.982, 8.178], [0.433, 1.247, 6.116], [5.031, 0.62, 6.068], [8.786, 10.09, 6.506], [9.989, 10.268, 11.912], [5.064, 8.534, 10.455], [3.367, 8.163, 12.516], [1.553, 7.498, 9.01], [9.752, 8.802, 6.243], [9.444, 0.815, 5.654], [1.853, 4.984, 5.677], [2.783, 3.923, 11.491], [0.161, 5.102, 10.344], [4.51, 7.879, 13.681], [1.09, 0.039, 11.896], [2.645, 2.333, 12.019], [8.949, 8.506, 14.266], [5.381, 2.426, 10.477], [0.121, 3.906, 9.247], [8.699, 10.322, 8.121], [7.511, 8.391, 9.491], [6.457, 5.169, 10.964], [6.332, 4.579, 13.557], [0.48, 6.576, 9.763], [1.548, 1.649, 9.753], [2.088, 3.343, 7.611], [1.317, 4.669, 11.463], [8.221, 9.881, 9.576], [4.536, 3.126, 9.293], [7.905, 2.94, 10.574], [6.674, 1.622, 12.58], [5.295, 6.881, 6.642], [8.42, 6.75, 19.197], [7.652, 1.207, 24.557], [7.324, 9.957, 22.744], [4.575, 6.474, 20.33], [7.153, 1.089, 19.323], [0.773, 4.687, 20.87], [10.093, 1.212, 24.506], [4.795, 9.963, 22.548], [2.7, 0.511, 14.97], [2.367, 4.971, 18.168], [0.961, 4.707, 23.033], [2.401, 4.706, 24.559], [4.842, 8.211, 24.506], [8.798, 6.457, 24.133], [6.351, 3.03, 19.012], [7.652, 4.707, 24.561], [2.074, 2.957, 22.745], [10.04, 3.092, 20.43], [6.996, 8.217, 18.784], [3.141, 9.845, 18.891], [7.377, 4.819, 19.343], [1.275, 3.793, 16.711], [2.402, 1.206, 24.559], [0.474, 9.926, 18.849], [8.7, 4.711, 20.855], [8.799, 1.476, 20.383], [7.324, 2.958, 22.746], [3.546, 6.456, 24.134], [3.547, 9.955, 24.132], [6.211, 4.708, 23.034], [5.917, 6.071, 18.579], [10.063, 6.289, 20.39], [9.836, 10.132, 20.522], [2.074, 9.957, 22.744], [2.983, 1.641, 17.348], [5.616, 8.101, 17.182], [5.973, 1.327, 20.896], [0.899, 6.342, 18.794], [0.383, 0.98, 16.563], [10.285, 8.785, 15.129], [6.378, 10.277, 17.959], [8.816, 4.115, 13.178], [4.849, 3.021, 20.475], [0.961, 1.207, 23.033], [8.798, 2.957, 24.134], [10.093, 4.712, 24.503], [10.047, 2.964, 22.549], [3.049, 7.624, 20.647], [7.652, 8.207, 24.558], [0.962, 8.207, 23.031], [8.797, 9.957, 24.133], [2.402, 8.205, 24.557], [10.046, 9.966, 22.547], [10.045, 6.466, 22.547], [1.989, 8.188, 19.121], [8.027, 9.638, 19.862], [9.042, 3.89, 18.567], [2.071, 1.053, 19.105], [2.074, 6.455, 22.744], [9.896, 2.849, 17.111], [6.211, 8.207, 23.033], [3.283, 1.961, 20.22], [6.211, 1.206, 23.032], [3.579, 4.63, 19.736], [7.324, 6.456, 22.747], [10.093, 8.212, 24.504], [5.984, 7.936, 20.468], [3.547, 2.956, 24.135], [4.796, 2.963, 22.55], [4.842, 4.711, 24.506], [4.843, 1.208, 24.505], [4.795, 6.466, 22.549], [6.621, 5.659, 15.975], [8.288, 1.494, 17.538], [4.663, 1.143, 13.587], [7.45, 10.705, 16.249], [9.448, 1.243, 12.337], [2.254, 2.227, 15.632], [8.516, 1.378, 15.051], [4.023, 9.868, 16.659], [0.352, 8.205, 20.748], [0.634, 2.554, 18.788], [8.768, 9.295, 17.275], [8.861, 3.989, 15.674], [3.601, 2.964, 14.703], [4.921, 9.338, 14.166], [7.7, 9.32, 14.892], [0.101, 9.64, 16.805], [1.701, 8.695, 16.994], [7.854, 5.179, 14.58], [5.52, 6.88, 12.83], [9.367, 2.442, 13.791], [4.026, 4.713, 12.19], [3.402, 6.847, 18.16], [0.756, 1.146, 20.901], [5.956, 4.821, 20.915], [3.885, 4.775, 16.891], [4.954, 6.315, 16.71]]}, "notes_on_the_results": {"known_limit": "Where our DFT code holds a lanthanide's 4f shell in the core, it uses pslibrary's PAW files with an added f projector. That projector was set by agreement with VASP, so a repeat in VASP isn't wholly independent. "}, "run_times": ["melt and quench of 2 cells with the learned potential PET-MAD, 64 runs (170 atoms): 3,091 to 5,997 s each on 4 vCPUs (AMD EPYC, Intel Xeon).", "r²SCAN relaxation in our DFT code, 128 runs (170 atoms): 136 to 836 s each on 16 vCPUs (AMD EPYC, Intel Xeon).", "HSE06 single point in our DFT code, 4 runs (170 atoms): 491 to 578 s each on 16 vCPUs (AMD EPYC)."]}